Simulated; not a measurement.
{"formula": "Rb2NpW3O12", "space_group": "R-3m", "property": "refractive index and optical absorption", "method": {"name": "r²SCAN by independent particles, moved to HSE06's gap, without excitons, local fields, phonons or spin–orbit coupling", "program": "dft", "known_error": "We have no test on magnets, and in our tests on 54 other crystals with direct gaps over 1.2 eV, it missed the refractive index measured below the gap by 3% on average."}, "notes": ["Spin–orbit coupling, which is left out, splits a partly filled f shell, and may change the gap and this spectrum markedly.", "The onsets share the error of HSE06's gap. We have no test on such magnets, and in our tests on four magnetic dioxides of actinides HSE06 missed the measured gap by 0.3 eV on average.", "The remaining notes are on the crystal's structure and ground state.", "A partly filled 5f shell has several states in r²SCAN, and a calculation can end in one that is up to 0.1 eV per atom above the lowest, with another gap and another ranking of the magnetic orders.", "The ground state's moments on neptunium are the spins alone, without the orbital moments that spin–orbit coupling brings. The real moments on neptunium, and their order, may be quite different, or they may vanish.", "r²SCAN puts the filled 5f levels of neptunium too high and the empty ones too low, so the real gap may be much wider than r²SCAN's, as it was by 1.5 to 2 eV in our tests of three dioxides.", "With spin–orbit coupling a gap in r²SCAN is usually too narrow, so it needn't be nearer the real one than the gap without.", "r²SCAN can choose the wrong magnetic order, or give one to a crystal that really has none."], "caution": "Some of these results are doubtful; see the notes after them.", "structure": {"cell": {"a": 7.362, "c": 18.727}, "sites": [["Rb", "6c", 0, 0, 0.3719], ["Np", "3a", 0, 0, 0], ["W", "9d", 0.5, 0, 0.5], ["O", "18h", 0.122, 0.878, 0.1785], ["O", "18h", 0.143, 0.857, 0.9329]], "relaxed_in": "r²SCAN", "starting_structure": "a calculated one from the Alexandria database"}, "values": {"refractive_index_at_long_wavelengths": 2.15, "electronic_permittivity": 4.62, "refractive_index_at_589_nm": 2.31, "refractive_index_at_589_nm_by_polarisation": {"across c": 2.22, "along c": 2.46}, "birefringence_at_long_wavelengths": 0.146, "birefringence_at_589_nm": 0.242, "abbe_number": null, "onset_of_direct_absorption_at_1_per_μm_eV": 2.49, "onset_above_band_gap_eV": 0.21, "onset_of_direct_absorption_at_10_per_μm_eV": 2.78, "direct_absorption_at_589_nm_per_μm": 0, "efficiency_of_an_ideal_solar_cell_0.5_μm_thick_by_direct_absorption_percent": 11.9}, "ground_state": {"method": "r²SCAN", "program": "dft", "energy_above_hull_meV_per_atom": 54, "magnetic_order": "antiferromagnetic"}, "notes_on_the_results": {"notes": ["Every transition is moved up by 1.48 eV, which makes the least direct gap 2.36 eV, as in HSE06. The band gap in HSE06 is 2.28 eV, and without phonons nothing is absorbed between the two.", "The transition across r²SCAN's least direct gap is forbidden or nearly so: its Kane energy 2|p|²/m is under 0.01 eV. The first transition at that point whose mean Kane energy is 1 eV or more lies 2.98 eV higher.", "The polarisations' onsets lie close together: their spread, from where one reaches 1 per μm to where all do, is 0.06 eV.", "Up to 9 eV, the mean ε₂, smoothed by 0.1 eV, has peaks of 2.3 at 2.9 eV and 10 at 5.8 eV.", "The mean index rises by 0.3052 from 656 to 486 nm, for an Abbe number of 4.3, which doesn't count, since the crystal absorbs at or near those wavelengths.", "Sunlight (AM1.5G) offers 9.2 mA/cm² above the band gap of 2.28 eV, of which a film 500 nm thick on a mirror, with no reflection at its front, absorbs 6.6 by direct transitions. With only the radiative loss of a perfect absorber with that gap, a film's efficiency would be 11.9%. That is as uncertain as the absorption near the edge.", "The shift exceeds the gap that it corrects, so the strength of the absorption near the edge is uncertain. Where that absorption is strong, the index is uncertain too, even at long wavelengths. In a magnet one shift for all transitions is crude, and those within an ion's own shell, which colour many such crystals, are missing. Its magnetic order, with its orbitals, has less symmetry than the given structure, and so adds to any difference between polarisations. Domains, or warmth, would average that part out. With Np, spin–orbit coupling could lower the edge by anything from almost nothing to about 1.2 eV, and no value from this spectrum is corrected for that. If p, d or f levels of Np and W form a band edge, spin–orbit coupling mixes them, which can brighten a weak or forbidden transition, though not one that parity forbids. r²SCAN misplaces the f levels of Np, so the transitions from or to them are unreliable.", "The order of its spins splits polarisations that the given structure makes alike, so the spread of the onsets is unsure, and the birefringence may owe something to that order.", "The remaining notes are on the crystal's structure and ground state.", "In its magnetic order, a distortion shifts atoms by up to 0.01 Å, which is averaged out in the structure that is given.", "The ground state's band edges weren't searched for again with spin–orbit coupling, so its gap with that may be too wide."]}, "run_times": {"this_property": ["HSE06 single point with band energies, with its SCF unconverged, 2 runs (36 atoms, 18 k-points, bands at 7 k-points, spin-polarised): 3.0 to 4.2 min each on 32 vCPUs (Intel Xeon).", "PBEsol+U single point, 2 runs (36 atoms, 4 k-points, spin-polarised): 46 s to 2.0 min each on 4 vCPUs (Intel Xeon).", "PBEsol+U search for the lowest filling of the orbitals (36 atoms, 4 k-points, spin-polarised, light settings): 6.8 min on 4 vCPUs (Intel Xeon).", "HSE06 single point with band energies (36 atoms, 18 k-points, bands at 7 k-points, spin-polarised): 12 min on 32 vCPUs (Intel Xeon).", "r²SCAN single point with independent-particle optics, with its SCF unconverged, 2 runs (36 atoms, 150 k-points, spin-polarised): 18 min (1 k-point for the optics, 102 empty bands) and 18 min (173 empty bands) on 16 vCPUs (Intel Xeon).", "r²SCAN single point with independent-particle optics, 2 runs (36 atoms, 150 k-points, spin-polarised): 16 min (1 k-point for the optics, 102 empty bands) and 56 min (173 empty bands, k·p interpolation between the k-points) on 32 vCPUs (Intel Xeon).", "Together these used 59 vCPU-hours."]}}